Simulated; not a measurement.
{"formula": "Hg3Ga4I4", "space_group": "C2/m", "property": "plasma frequency and Fermi velocity", "method": {"name": "r²SCAN+rVV10", "program": "The DFT code and BoltzTraP2 26.3.1", "known_error": "In our tests on 28 metals, its plasma frequencies missed the measured ones by 13% in the median and were mostly too high, most of all in the magnets Fe and FeSn, at 1.7 and 2.6 times the measured."}, "notes": ["BoltzTraP2 interpolated the bands from 448 irreducible k-points. The sums over the Fermi surface are at 300 K, without spin–orbit coupling. The plasma frequency is Drude's, unscreened. All electrons are taken to have one mean free path λ, which isn't calculated. Correlations that make electrons heavier are left out."], "caution": "Some of these results are doubtful; see the notes after them.", "structure": {"cell": {"a": 25.687, "b": 6.286, "c": 4.489, "beta": 92.73}, "sites": [["Hg", "2a", 0, 0, 0], ["Hg", "4i", 0.4585, 0, 0.7537], ["Ga", "4i", 0.2046, 0, 0.212], ["Ga", "4i", 0.3865, 0, 0.2532], ["I", "4i", 0.1214, 0, 0.6803], ["I", "4i", 0.3033, 0, 0.7308]], "relaxed_in": "r²SCAN+rVV10", "starting_structure": "a calculated one from the Alexandria database"}, "values": {"plasma_frequency_eV": 0.37, "rms_fermi_velocity_1e5_m_per_s": 2.58, "resistivity_times_mean_free_path_1e-16_ohm_m2": 994, "lowest_plasma_frequency_eV": 0.27, "highest_plasma_frequency_eV": 0.5, "resistivity_times_mean_free_path_along_best_axis_1e-16_ohm_m2": 598, "resistivity_times_mean_free_path_along_worst_axis_1e-16_ohm_m2": null}, "ground_state": {"method": "r²SCAN+rVV10", "program": "dft", "energy_above_hull_meV_per_atom": 122, "magnetic_order": "none"}, "notes_on_the_results": {"notes": ["The plasma frequency is 0.50 eV at 34° from c, 0.31 at 27° from [101] and 0.27 along b, with a root mean square of 0.37. On their own k-mesh, these sums have 0.027 states per eV and atom at the Fermi level.", "The resistivity times λ is 598 × 10⁻¹⁶ Ω m² at 32° from c, 1400 at 25° from [101] and 1600 along b, with a harmonic mean of 994. A product of over 999 isn't given as a value, since it is only rough, and the k-mesh's noise can make it far too low.", "In this method it has few carriers, whose number rests on a slight overlap of the bands, so these figures are only rough.", "The remaining notes are on the crystal's structure and ground state.", "The crystal's relaxation moved far from the starting structure.", "The ground state's bands, in r²SCAN+rVV10, touch or overlap only slightly, and that functional can close a real gap."]}, "run_times": {"this_property": ["r²SCAN+rVV10 single point with band energies, 5 runs (11 atoms, 140 k-points): from 12 s (bands at 62 k-points) to 57 s (bands at 320 k-points) on 16 vCPUs, summing to 3.5 min.", "BoltzTraP2, band interpolation and Boltzmann transport, 3 runs (11 atoms): from 2 s (2 bands, 62 irreducible k-points) to 3 s (3 bands, 448 irreducible k-points) on 4 vCPUs (Intel Xeon), summing to 7 s.", "Together these used 57 vCPU-minutes."]}}